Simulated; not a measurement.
{"step": "cyclo[C(CH3)(SiH)CHCHCHCH]* → cyclo[C(CH3)(Si)CHCHCHCH]* + H*", "face": "ZrSi₂(021)", "about": "Part of a network of reactions for the thermal atomic layer deposition of ZrSi2 on itself. The slab was cut from the crystal at rev-vdW-DF2's lattice (a = 3.698, b = 14.789, c = 3.674 Å), and is 8.9 Å thick, with its lowest 56% of atoms held and Si outermost. In rev-vdW-DF2 it had the lowest surface energy, by only 2.8%, of 36 endings of 9 low-index faces that aren't polar, each in its smallest cell, at chemical potentials midway between those of the film's equilibria with its two neighbouring solids. In rev-vdW-DF2's tests of this slab with Cl, CO and an adatom, a finer k-mesh than the energies' moved an energy of adsorption by up to 0.02 eV (1.3%), a wider cell (where the site was the same) by 0.03 eV (2.3%), and more held layers by 0.10 eV (7.1%), where the percentages are of those energies' mean size. By rev-vdW-DF2's static energies this ending would take up more Si even at the film's Si-poor limit, so a lone fragment here binds to a face that would probably be partly covered.", "method": "Plane-wave PAW DFT in our DFT code. rev-vdW-DF2 made the structures and vibrations, from starts that learned potentials proposed, and r²SCAN+rVV10, optB88-vdW and RPBE are single points on those structures. optB88-vdW is close kin to rev-vdW-DF2, so their agreement shows little, and RPBE has no dispersion, so it binds large fragments too weakly. A star marks what is adsorbed. Each fragment is alone in its cell on a clean face, where a film that grows is crowded and rough. Energies are electronic, with no zero-point energy unless they say so. The slab is Zr18Si36, with its lowest 30 atoms held, in a cell of 0.92 nm² by 27.5 Å, with a dipole correction. Its k-mesh is 2×2 shifted for structures and 3×3 for energies, which are extrapolated from a Gaussian smearing of 0.2 eV. Each energy had a search for lower electronic states. rev-vdW-DF2's also tested for a magnet, and the other methods have spin only where it found one. Wavenumbers are with the slab held still, so by the reduced mass the stretch of a bond to one of its atoms is too low, by up to about half where that atom is much the lighter. Reactants and products are each at their lowest found, and apart, from runs that aren't among those timed here. Atoms count as bonded within 1.22 times the sum of their covalent radii plus 0.1 Å, and hollows of different stacking aren't told apart.", "search": "The learned potential PET-MAD began 18 scans and 40 guesses with the bonds half made, and refined the lowest, which it also tried at 24 other places. Another learned potential climbed from 32 copies of the lowest tops. DFT tried 4 of the lowest paths, and a lower one may exist. Moves between sites and conformers are taken to be faster than the step. One calculator jumped between all these structures, which is the likely cause of any warning on its trajectory's energy.", "known_errors": ["Against 15 barriers of small molecules on Ru, Rh, Ir and NiAl, derived from measurements (three are those of functionals that match molecular beams, one of them RPBE), the mean absolute error was 0.41 eV (46% of the mean size) in rev-vdW-DF2, 0.50 (55%) in r²SCAN+rVV10, 0.35 (39%) in optB88-vdW and 0.16 (18%) in RPBE. On average rev-vdW-DF2 put the 7 from the gas 0.56 eV (77%) too low, the 5 splittings on the surface 0.29 eV (31%) too low and the 3 recombinations 0.28 eV (22%) too high. In rev-vdW-DF2, 29 differences between them of over 0.2 eV (0.87 on average) were 58% off, and 86% had the right sign. So rev-vdW-DF2 missed our pass mark (0.2 eV and 25%, with differences under 50% off and 85% right in sign). RPBE met it. Trends between faces are barely tested. No measured case had a halogen, a precursor or a large ligand, or was on Mo or a silicide.", "A random 162 steps were searched again on PET-MAD alone, about three times as hard and from another seed. In rev-vdW-DF2 its top was over 0.1 eV lower (about 14% of a typical barrier) in 24, and that much higher in 11. Only 10 of the lower ones were converged saddles that lead to the products, and those were at most 0.5 eV lower.", "As a test of the program alone, VASP made r²SCAN+rVV10 single points on the same structures for 1099 steps of smaller fragments without spin. Its barriers differed from our DFT code's by a mean 0.004 eV (0.6% of their mean size), and by at most 0.03."], "outcome": "The top is a saddle that was converged on DFT's forces, with a negative curvature along its mode. DFT relaxations from its two sides gave the structures before and after it. Those could stop at 0.05 eV/Å, so either may be a shelf and no true minimum.", "top_above_the_reactants_eV": {"rev-vdW-DF2": 0.35, "r²SCAN+rVV10": 0.42, "optB88-vdW": 0.31, "RPBE": -0.07, "range": "0.49 eV, 170% of their mean size (0.11 eV without RPBE)"}, "reaction_energy_eV": {"rev-vdW-DF2": -0.56, "r²SCAN+rVV10": -0.55, "optB88-vdW": -0.55, "RPBE": -0.87, "range": "0.32 eV, 51% of their mean size (0.01 eV without RPBE)", "signs": "agree"}, "rates": {"about": "By transition-state theory, at kT/h over the highest in free energy of the top and the two sides, with no tunnelling, diffusion or count of equivalent paths. Where two fragments meet, a constant is per site, and is to be multiplied by both coverages. The adsorbate's atoms vibrate harmonically on a rigid slab, with imaginary modes and those under 50 cm⁻¹ raised to that, which understates the entropy of what is loosely bound.", "°C": [200, 300, 400], "forward": {"rev-vdW-DF2_zero_point_change_to_the_top_eV": -0.07, "rev-vdW-DF2_prefactor_over_the_top_at_300_°C_per_s": "5.3e+14", "log10_rate_constant_per_s": {"rev-vdW-DF2": [11.6, 12.3, 12.7], "r²SCAN+rVV10": [10.9, 11.7, 12.2], "optB88-vdW": [12.0, 12.6, 13.0], "RPBE": [13.0, 13.1, 13.1], "range": [2.1, 1.4, 0.9], "range_without_RPBE": [1.1, 0.9, 0.8]}}, "backward": {"rev-vdW-DF2_zero_point_change_to_the_top_eV": -0.05, "rev-vdW-DF2_prefactor_over_the_top_at_300_°C_per_s": "8.7e+12", "log10_rate_constant_per_s": {"rev-vdW-DF2": [3.8, 5.4, 6.5], "r²SCAN+rVV10": [3.1, 4.8, 6.1], "optB88-vdW": [4.2, 5.8, 6.9], "RPBE": [1.8, 3.5, 4.7], "range": [2.4, 2.3, 2.2], "range_without_RPBE": [1.1, 1.0, 0.8]}}}, "in_rev-vdW-DF2": {"apart": {"cyclo[C(CH3)(SiH)CHCHCHCH]*": "Si to 2 Si and 1 Zr; C to 1 Si (×2)", "cyclo[C(CH3)(Si)CHCHCHCH]*": "Si to 3 Si and 2 Zr", "H*": "H to 1 Si and 1 Zr"}, "along_the_path": {"before": {"eV_against_the_top_on_the_structures_mesh": -0.3, "parting_Si6–H7_Å": 1.61, "bonded": "Si to 2 Si and 2 Zr; H to 1 Zr"}, "top": {"eV_against_the_top_on_the_structures_mesh": 0.0, "parting_Si6–H7_Å": 2.09, "bonded": "Si to 2 Si and 2 Zr; H to 1 Zr"}, "after": {"eV_against_the_top_on_the_structures_mesh": -0.13, "parting_Si6–H7_Å": 2.79, "bonded": "Si to 2 Si and 2 Zr; H to 1 Si and 1 Zr"}}, "at_the_top": {"bonds_to_the_slab_Å": {"Si6–Si(s)": [2.27, 2.33], "Si6–Zr(s)": [2.76, 3.05], "H7–Zr(s)": [2.02]}, "own_bonds_Å": {"C1–C5": 1.52, "C5–Si6": 1.95, "C5–C8": 1.49, "C8–C10": 1.37, "C10–C12": 1.45, "C5–C14": 1.49, "C12–C14": 1.37}, "bader_charge_e": -0.43, "bader_charges_e": {"C1": 0.04, "C5": -0.55, "Si6": 0.48, "C8": -0.08, "C10": -0.04, "C12": -0.03, "C14": -0.08}, "work_function_eV": {"clean": 4.95, "with_it": 4.28}, "d_band_centre_of_the_bonded_atoms_when_clean_eV": 1.29, "largest_move_of_a_slab_atom_Å": 0.17, "wavenumbers_cm-1": "741i 34 41 52 90 131 166 194 239 250 305 354 454 574 576 630 712 725 755 807 854 901 910 945 1009 1031 1059 1067 1186 1191 1238 1276 1356 1378 1429 1437 1441 1526 2937 3002 3008 3105 3112 3124 3133", "structure_Å": "C1 0.00 0.00 3.23; H2 -0.08 0.08 4.32; H3 -0.50 -0.93 2.91; H4 -0.54 0.85 2.78; C5 1.47 0.00 2.82; Si6 1.66 -0.05 0.88; H7 0.06 -1.33 0.46; C8 2.35 -1.13 3.22; H9 2.05 -2.17 3.16; C10 3.57 -0.63 3.60; H11 4.43 -1.23 3.89; C12 3.54 0.81 3.52; H13 4.38 1.46 3.74; C14 2.30 1.21 3.08; H15 1.96 2.23 2.91; Zr(s) 1.04 -1.64 -1.29; Zr(s) 3.15 1.49 -1.29; Si(s) 0.38 1.24 -0.48; Si(s) 3.62 -1.06 0.10"}}, "notes": ["In RPBE the top lies below the reactants or the products, so the barrier is only the rise to the higher of those."], "run_times": ["a search for a fragment's poses with the learned potential PET-MAD (69 atoms): 617 s on 16 vCPUs (Intel Xeon).", "a search for a step's saddles with the learned potential PET-MAD (69 atoms): 583 s on 16 vCPUs (Intel Xeon).", "rev-vdW-DF2 search for a saddle and its ends in our DFT code, with the learned potential PET-MAD choosing the steps, 2 runs (69 atoms): 397 to 660 s each on 16 vCPUs (Intel Xeon).", "rev-vdW-DF2 relaxation of a slab in our DFT code (54 atoms): 18 s on 16 vCPUs (AMD EPYC).", "rev-vdW-DF2 single point on a slab in our DFT code, with a search for lower electronic states, 3 runs (54 to 69 atoms): 10 to 330 s each on 16 vCPUs (AMD EPYC, Intel Xeon).", "r²SCAN+rVV10 single point on a slab in our DFT code, with a search for lower electronic states, 2 runs (54 to 69 atoms): 81 to 227 s each on 16 vCPUs (AMD EPYC, Intel Xeon).", "optB88-vdW single point on a slab in our DFT code, with a search for lower electronic states, 2 runs (54 to 69 atoms): 31 to 75 s each on 16 vCPUs (AMD EPYC, Intel Xeon).", "RPBE single point on a slab in our DFT code, with a search for lower electronic states, 2 runs (54 to 69 atoms): 20 to 42 s each on 16 vCPUs (AMD EPYC, Intel Xeon).", "searches for saddles and their ends with a learned potential, and not DFT (69 atoms): 26 s on one shared H100.", "rev-vdW-DF2 force constants of an adsorbate by finite differences in our DFT code, 3 runs (69 atoms): 218 to 447 s each on 16 vCPUs (AMD EPYC, Intel Xeon)."]}